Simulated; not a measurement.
{"formula": "Na2Co2B12O21", "space_group": "C2/c", "property": "electric field gradients and quadrupole couplings", "method": {"name": "r²SCAN+U (U = 2.3 eV on Co)", "program": "dft", "known_error": "In our tests on 74 crystals, none a known magnet or with a U, 83 quadrupole couplings lay typically 10% from the measured ones, but small ones can be far off, and in four salts with nearly degenerate d orbitals Fe's Mössbauer splittings were mostly 1.6 to 3 times too large."}, "notes": ["The gradients are for atoms at rest. Vzz is the tensor's principal value of largest size. A coupling is the size of eQVzz/h, for the isotope's tabulated quadrupole moment Q (Stone, IAEA, INDC(NDS)-0833, 2021). A site's number counts its element's sites in the structure's order.", "The gradients are those of the magnetic state, whose order, uneven filling of the orbitals or slight distortion can give a site a gradient or an asymmetry that the structure's symmetry forbids. Where it makes a site's atoms differ, the largest is given. An NQR line leaves out the hyperfine field of that order, which would split it.", "The remaining notes are on the crystal's structure and ground state.", "In our tests on oxides, the gap in r²SCAN with a U missed measured ones by 0.5 eV on average, and was about as often too wide as too narrow.", "r²SCAN+U can choose the wrong magnetic order, or give one to a crystal that really has none."], "caution": "Some of these results are doubtful; see the notes after them.", "values": {"sites": {"Na": {"Vzz_1e21_V_per_m2": -0.79, "asymmetry": 0.57, "isotope": "23Na", "quadrupole_coupling_size_MHz": 1.98, "highest_NQR_line_MHz": 1.04}, "Co": {"Vzz_1e21_V_per_m2": 12.2, "asymmetry": 0.15, "isotope": "59Co", "quadrupole_coupling_size_MHz": 124, "highest_NQR_line_MHz": 26.5}, "B1": {"Vzz_1e21_V_per_m2": -0.83, "asymmetry": 0.9, "Vzz_axis": "at 13° to its shortest bond (to O)", "isotope": "11B", "quadrupole_coupling_size_MHz": 0.818, "highest_NQR_line_MHz": 0.461}, "B2": {"Vzz_1e21_V_per_m2": 2.76, "asymmetry": 0.16, "Vzz_axis": "at 86° to its shortest bond (to O)", "isotope": "11B", "quadrupole_coupling_size_MHz": 2.71, "highest_NQR_line_MHz": 1.36}, "B3": {"Vzz_1e21_V_per_m2": 2.5, "asymmetry": 0.22, "Vzz_axis": "at 89° to its shortest bond (to O)", "isotope": "11B", "quadrupole_coupling_size_MHz": 2.46, "highest_NQR_line_MHz": 1.24}, "B4": {"Vzz_1e21_V_per_m2": 0.55, "asymmetry": 0.67, "Vzz_axis": "towards a neighbouring O", "isotope": "11B", "quadrupole_coupling_size_MHz": 0.536, "highest_NQR_line_MHz": 0.287}, "B5": {"Vzz_1e21_V_per_m2": 2.51, "asymmetry": 0.07, "Vzz_axis": "at 89° to its shortest bond (to O)", "isotope": "11B", "quadrupole_coupling_size_MHz": 2.46, "highest_NQR_line_MHz": 1.23}, "B6": {"Vzz_1e21_V_per_m2": 2.6, "asymmetry": 0.25, "Vzz_axis": "at 88° to its shortest bond (to O)", "isotope": "11B", "quadrupole_coupling_size_MHz": 2.55, "highest_NQR_line_MHz": 1.29}, "O1": {"Vzz_1e21_V_per_m2": 8.72, "asymmetry": 0.97, "isotope": "17O", "quadrupole_coupling_size_MHz": 5.4, "highest_NQR_line_MHz": 1.43}, "O2": {"Vzz_1e21_V_per_m2": 8.05, "asymmetry": 0.88, "isotope": "17O", "quadrupole_coupling_size_MHz": 4.98, "highest_NQR_line_MHz": 1.34}, "O3": {"Vzz_1e21_V_per_m2": 5.15, "asymmetry": 0.63, "isotope": "17O", "quadrupole_coupling_size_MHz": 3.19, "highest_NQR_line_MHz": 0.896}, "O4": {"Vzz_1e21_V_per_m2": 7.15, "asymmetry": 0.81, "isotope": "17O", "quadrupole_coupling_size_MHz": 4.42, "highest_NQR_line_MHz": 1.21}, "O5": {"Vzz_1e21_V_per_m2": 7.89, "asymmetry": 0.28, "isotope": "17O", "quadrupole_coupling_size_MHz": 4.89, "highest_NQR_line_MHz": 1.44}, "O6": {"Vzz_1e21_V_per_m2": 7.88, "asymmetry": 0.79, "isotope": "17O", "quadrupole_coupling_size_MHz": 4.88, "highest_NQR_line_MHz": 1.34}, "O7": {"Vzz_1e21_V_per_m2": 7.73, "asymmetry": 0.77, "isotope": "17O", "quadrupole_coupling_size_MHz": 4.78, "highest_NQR_line_MHz": 1.31}, "O8": {"Vzz_1e21_V_per_m2": 9.44, "asymmetry": 0.4, "isotope": "17O", "quadrupole_coupling_size_MHz": 5.84, "highest_NQR_line_MHz": 1.7}, "O9": {"Vzz_1e21_V_per_m2": 8.53, "asymmetry": 0.14, "isotope": "17O", "quadrupole_coupling_size_MHz": 5.28, "highest_NQR_line_MHz": 1.58}, "O10": {"Vzz_1e21_V_per_m2": 8.92, "asymmetry": 0.4, "isotope": "17O", "quadrupole_coupling_size_MHz": 5.52, "highest_NQR_line_MHz": 1.61}, "O11": {"Vzz_1e21_V_per_m2": 7.92, "asymmetry": 0.21, "isotope": "17O", "quadrupole_coupling_size_MHz": 4.91, "highest_NQR_line_MHz": 1.46}}}, "structure": {"cell": {"a": 22.721, "b": 4.566, "c": 17.143, "beta": 123.82}, "sites": [["Na", "8f", 0.1409, 0.0479, 0.4914], ["Co", "8f", 0.0478, 0.0061, 0.1054], ["B", "8f", 0.0143, 0.4495, 0.8271], ["B", "8f", 0.0566, 0.4821, 0.9924], ["B", "8f", 0.0883, 0.1449, 0.798], ["B", "8f", 0.1609, 0.4693, 0.1556], ["B", "8f", 0.1652, 0.2498, 0.2941], ["B", "8f", 0.2453, 0.3703, 0.8175], ["O", "4e", 0, 0.3761, 0.25], ["O", "8f", 0.0274, 0.3735, 0.4069], ["O", "8f", 0.0409, 0.2017, 0.9959], ["O", "8f", 0.0492, 0.2349, 0.706], ["O", "8f", 0.0769, 0.2586, 0.8615], ["O", "8f", 0.1038, 0.366, 0.5744], ["O", "8f", 0.1327, 0.2699, 0.1988], ["O", "8f", 0.1436, 0.0535, 0.3336], ["O", "8f", 0.1949, 0.2824, 0.1213], ["O", "8f", 0.208, 0.32, 0.7239], ["O", "8f", 0.2208, 0.43, 0.3549]], "relaxed_in": "r²SCAN+U (U = 2.3 eV on Co)", "starting_structure": "a measured one from the Crystallography Open Database"}, "ground_state": {"method": "r²SCAN+U", "program": "dft", "energy_above_hull_meV_per_atom": 3, "magnetic_order": "antiferromagnetic"}, "notes_on_the_results": {"notes": ["By Löwdin's projections, B2's p orbital along the axis of Vzz holds 0.51 electrons, and the two across it 0.63 each on average; B5's p orbital along the axis of Vzz holds 0.50 electrons, and the two across it 0.61 each on average; B6's p orbital along the axis of Vzz holds 0.51 electrons, and the two across it 0.62 each on average. These counts move charge from anions to cations, so they compare only between sites with like neighbours, and to about 0.03 electron. In our tests an imbalance of under 0.2 electron followed the gradient poorly.", "Where the asymmetry is near 1, Vzz's sign and axis say little.", "The remaining notes are on the crystal's structure and ground state.", "The electrons with a U may settle in several states, and this is the lowest that a search found in this cell."]}, "run_times": {"this_property": ["r²SCAN+U single point with electric field gradients (148 atoms, 30 k-points, spin-polarised): 6.3 min on 32 vCPUs (AMD EPYC).", "r²SCAN+U single point (148 atoms, 30 k-points, spin-polarised): 8.1 min on 32 vCPUs (Intel Xeon).", "Together these used 7.7 vCPU-hours."]}}